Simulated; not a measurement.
{"material": "amorphous Sc₀.₇Hf₀.₃O₁.₆₅ on monolayer WS₂", "family": "amorphous insulators on monolayer channels", "design": {"channel": "WS2", "host": "Sc", "guest": "Hf", "share": 0.3, "nitrogen": 0}, "what": "one periodic stack of amorphous Sc₀.₇Hf₀.₃O₁.₆₅ and monolayer WS₂, with two interfaces", "formula": "Hf13Sc30W12H8O75S24", "method": "A stack is periodic, with one perfect trigonal prismatic sheet of 12 formula units between the two faces of a film of the insulator. The film was melted and quenched alone by the learned potential PET-MAD, with every mass set to 25 u, and four hydrogens on each face, which extra anions balance (two H₂O in an oxide). Restraints kept it within 21 Å, the anions apart, and each hydrogen on an anion near its face. That potential, with D3's dispersion, laid the sheet on the film and set the stack's height. Then r²SCAN+rVV10 relaxed its atoms for up to about eight steps at Γ, and r²SCAN at one other k-point lined up the sheet and the film's middle by the potentials at their atoms. The insulator's edges are medians over 6 cells of the glass alone, which PET-MAD quenched and r²SCAN relaxed. They are from PBE0 with 1/ε∞ of exact exchange, in one snapshot of PET-MAD's zero-point and 300 K vibrations. The sheet is cut from the 2H crystal, as r²SCAN+rVV10 relaxes that. Its edges are the free sheet's in HSE06, each moved as spin–orbit coupling moves r²SCAN's. The code is our DFT code, but for the crystal, the spin–orbit shifts and the glass's ε∞, which are VASP's.", "check_against_measurements": {"summary": "This method failed its check, against 20 barriers for holes by photoemission on MoS₂ and WS₂ of one or more layers. A change of insulator was 1.31 eV off (root mean square), where 0.5 was allowed and predicting no change gives 1.28. The values were 1.0 eV off, and the worst, one each of TiO₂ and ZnO, 2.5 eV. Three changes of channel on silica were 0.95 eV off, against 0.57. Six conduction edges by internal photoemission were from 0.4 eV too low to 1.4 eV too high. These figures are from before hydrogen was tethered to the anions in the melt. The channel's gap, which the barrier for electrons subtracts, is unchecked, as are the density, the permittivity and the bonds.", "properties": {}}, "caveats": ["The barriers rest on the dipoles of the film's faces, which the potential and the assumed amount of hydrogen set, and the standard errors leave that out. The potential feels no long-range field, and nothing keeps a film unpolarised. So a stack's barriers are for the film's middle, between faces whose own can differ by 2 eV. An insulator that is grown on a sheet may meet it quite differently, and its screening of the sheet's gap isn't included.", "A stack has a gap if r²SCAN gives it over 0.3 eV at its one k-point. The others are averaged in, and the mean is unsound if they are the majority.", "By our own rule, a cell is partly crystallised if its cations' strongest Bragg peak is over half a perfect crystal's. Glassy ones have 0.15 to 0.4 of it, and some lie between.", "The hybrid's gaps of these glasses can miss those of real films by about 2 eV either way. Silica's is 9.9 eV against a measured 8.9 (Afanas'ev and Stesmans, 2000).", "The quick quench leaves defects in some films, such as molecules of water, or silicon with under four anions."], "this_stack": {"electron_barrier_ev": 2.169, "hole_barrier_ev": 1.707, "r2scan_gap_at_one_k_point_ev": 2.451}, "mean_of_all_stacks": {"electron_barrier_ev": 2.224, "hole_barrier_ev": 1.654, "percent_with_a_gap": 100.0}, "partly_crystallised": false, "strongest_bragg_peak_of_the_cations": 0.301, "closest_pair_across_without_hydrogen": {"atoms": "S–O", "angstrom": 2.91}, "hydrogens_on_no_anion": 0, "oxygens_with_two_or_more_hydrogens": 0, "quench_ps": 14.7, "structure_from_learned_potential": {"lattice_angstrom": [[10.97, 0.0, 0.0], [-5.485, 9.5, 0.0], [0.0, 0.0, 23.59]], "sites_fractional": [["W", 0.1675, 0.6408, 0.0605], ["S", 0.8348, 0.309, 0.9936], ["S", 0.834, 0.3065, 0.1265], ["W", 0.3343, 0.9739, 0.0596], ["S", 0.001, 0.6404, 0.9944], ["S", 0.0015, 0.6414, 0.1271], ["W", 0.1678, 0.1406, 0.0594], ["S", 0.834, 0.8067, 0.9936], ["S", 0.8336, 0.8073, 0.1257], ["W", 0.3337, 0.4736, 0.0598], ["S", 0.0011, 0.141, 0.9931], ["S", 0.0007, 0.1404, 0.1251], ["W", 0.5008, 0.8078, 0.0597], ["S", 0.1676, 0.4747, 0.9939], ["S", 0.1675, 0.4739, 0.1264], ["W", 0.5011, 0.3076, 0.0598], ["S", 0.1677, 0.9741, 0.9933], ["S", 0.1679, 0.9747, 0.1258], ["W", 0.6674, 0.6411, 0.0603], ["S", 0.3349, 0.3079, 0.9936], ["S", 0.3337, 0.3064, 0.1255], ["W", 0.8335, 0.9735, 0.0592], ["S", 0.5006, 0.64, 0.9937], ["S", 0.5003, 0.6414, 0.1256], ["W", 0.6689, 0.1409, 0.0592], ["S", 0.3334, 0.807, 0.9937], ["S", 0.3347, 0.8084, 0.1262], ["W", 0.8352, 0.4741, 0.061], ["S", 0.5009, 0.141, 0.9933], ["S", 0.5033, 0.141, 0.1245], ["W", 0.0008, 0.8072, 0.0602], ["S", 0.6701, 0.476, 0.9955], ["S", 0.6664, 0.4736, 0.1268], ["W", 0.0005, 0.3078, 0.0598], ["S", 0.6674, 0.9734, 0.993], ["S", 0.668, 0.9744, 0.1258], ["O", 0.3281, 0.2788, 0.6569], ["O", 0.9534, 0.4629, 0.636], ["O", 0.0092, 0.3452, 0.4066], ["Sc", 0.8245, 0.699, 0.6127], ["O", 0.3127, 0.8201, 0.6922], ["Sc", 0.4713, 0.7993, 0.7363], ["O", 0.8206, 0.6077, 0.771], ["Hf", 0.7758, 0.77, 0.2839], ["Sc", 0.5906, 0.9442, 0.4401], ["O", 0.6894, 0.3238, 0.7757], ["O", 0.5487, 0.8755, 0.5833], ["Sc", 0.5364, 0.4017, 0.6174], ["O", 0.6303, 0.6099, 0.3355], ["O", 0.6281, 0.965, 0.695], ["O", 0.8393, 0.653, 0.2521], ["Sc", 0.7426, 0.9543, 0.5492], ["Sc", 0.8024, 0.9511, 0.7353], ["Hf", 0.1309, 0.1218, 0.6559], ["Sc", 0.8514, 0.3162, 0.351], ["Hf", 0.3311, 0.4301, 0.7112], ["O", 0.1716, 0.3081, 0.4824], ["O", 0.4302, 0.4482, 0.4408], ["Sc", 0.5146, 0.3094, 0.8095], ["Sc", 0.5333, 0.5729, 0.5069], ["O", 0.2908, 0.5966, 0.373], ["Sc", 0.4502, 0.6113, 0.3083], ["O", 0.5842, 0.065, 0.3796], ["O", 0.8277, 0.1315, 0.3176], ["Hf", 0.1593, 0.5973, 0.6826], ["O", 0.071, 0.2491, 0.8435], ["O", 0.3676, 0.4131, 0.341], ["O", 0.4815, 0.4519, 0.7703], ["O", 0.3147, 0.5985, 0.7347], ["O", 0.7039, 0.6085, 0.4443], ["O", 0.328, 0.1333, 0.8001], ["O", 0.825, 0.4616, 0.5094], ["O", 0.3731, 0.1427, 0.2335], ["O", 0.9892, 0.3522, 0.5434], ["O", 0.7422, 0.1087, 0.4864], ["O", 0.448, 0.2363, 0.3548], ["Hf", 0.2135, 0.7138, 0.4061], ["O", 0.9685, 0.9588, 0.7832], ["Sc", 0.2327, 0.3793, 0.5595], ["O", 0.0246, 0.643, 0.368], ["O", 0.6556, 0.5723, 0.5686], ["O", 0.4728, 0.9478, 0.7944], ["O", 0.5635, 0.2294, 0.591], ["Sc", 0.1792, 0.8534, 0.624], ["O", 0.7446, 0.4189, 0.3867], ["O", 0.3661, 0.9578, 0.5789], ["O", 0.6478, 0.8575, 0.3795], ["O", 0.6363, 0.7996, 0.4883], ["O", 0.1337, 0.2554, 0.2578], ["O", 0.2329, 0.0464, 0.4663], ["O", 0.6004, 0.7841, 0.2678], ["Hf", 0.5452, 0.0403, 0.6283], ["Sc", 0.0108, 0.5511, 0.552], ["Hf", 0.658, 0.6145, 0.7314], ["O", 0.2001, 0.6753, 0.5984], ["O", 0.1704, 0.0459, 0.305], ["Sc", 0.9851, 0.266, 0.7618], ["O", 0.6262, 0.766, 0.7643], ["O", 0.1542, 0.9654, 0.6957], ["Sc", 0.318, 0.983, 0.7462], ["O", 0.2618, 0.9098, 0.3687], ["O", 0.3978, 0.344, 0.5502], ["Sc", 0.6603, 0.1344, 0.752], ["O", 0.8067, 0.1023, 0.7882], ["Sc", 0.3665, 0.1415, 0.5362], ["Hf", 0.848, 0.462, 0.7178], ["Sc", 0.629, 0.9713, 0.3108], ["Sc", 0.4291, 0.0917, 0.4091], ["O", 0.8611, 0.8801, 0.5773], ["Sc", 0.9854, 0.7976, 0.747], ["Sc", 0.7027, 0.259, 0.5249], ["O", 0.1034, 0.6361, 0.4758], ["O", 0.4909, 0.1067, 0.7005], ["Sc", 0.9839, 0.6126, 0.282], ["Sc", 0.3155, 0.2567, 0.285], ["O", 0.5262, 0.1918, 0.4796], ["Hf", 0.2873, 0.949, 0.28], ["O", 0.0301, 0.4723, 0.7498], ["Sc", 0.1141, 0.986, 0.3919], ["O", 0.931, 0.4172, 0.2841], ["O", 0.1686, 0.2475, 0.746], ["O", 0.4702, 0.9643, 0.2722], ["O", 0.1187, 0.1788, 0.3802], ["O", 0.0045, 0.7459, 0.5704], ["O", 0.0239, 0.681, 0.6894], ["Sc", 0.8863, 0.5836, 0.438], ["Hf", 0.2279, 0.3857, 0.4044], ["O", 0.9106, 0.0017, 0.4745], ["O", 0.9697, 0.81, 0.4466], ["Hf", 0.5653, 0.4393, 0.3846], ["Sc", 0.1393, 0.1195, 0.8117], ["Sc", 0.9638, 0.2187, 0.4746], ["Sc", 0.9912, 0.1026, 0.3084], ["O", 0.1538, 0.8352, 0.7989], ["O", 0.3618, 0.5818, 0.5354], ["O", 0.7181, 0.5041, 0.6691], ["O", 0.41, 0.4746, 0.2426], ["O", 0.8958, 0.9608, 0.2425], ["O", 0.171, 0.4192, 0.6523], ["O", 0.1642, 0.7639, 0.2519], ["Sc", 0.3663, 0.7662, 0.5429], ["Hf", 0.9408, 0.2686, 0.6267], ["O", 0.9506, 0.1232, 0.6867], ["Sc", 0.0286, 0.929, 0.5225], ["O", 0.8205, 0.2616, 0.7004], ["O", 0.5238, 0.3282, 0.8885], ["O", 0.5089, 0.5536, 0.6674], ["O", 0.3856, 0.8462, 0.4601], ["O", 0.9019, 0.8913, 0.3504], ["O", 0.0601, 0.1862, 0.5886], ["O", 0.1748, 0.0279, 0.5869], ["O", 0.7477, 0.1371, 0.5936], ["Hf", 0.7839, 0.817, 0.427], ["O", 0.8252, 0.7914, 0.6912], ["H", 0.4629, 0.1694, 0.2165], ["H", 0.9016, 0.9924, 0.2041], ["H", 0.1322, 0.3355, 0.2421], ["H", 0.4401, 0.5089, 0.2047], ["H", 0.0104, 0.2271, 0.876], ["H", 0.1472, 0.7688, 0.8268], ["H", 0.5953, 0.391, 0.9144], ["H", 0.4683, 0.9349, 0.8348]]}, "structure_after_r2scan": {"lattice_angstrom": [[10.97, 0.0, 0.0], [-5.485, 9.5, 0.0], [0.0, 0.0, 23.59]], "sites_fractional": [["W", 0.2225, 0.6139, 0.0531], ["S", 0.8894, 0.2807, 0.9865], ["S", 0.8898, 0.28, 0.1199], ["W", 0.3891, 0.9469, 0.0534], ["S", 0.0557, 0.6136, 0.9867], ["S", 0.0561, 0.6137, 0.1201], ["W", 0.2226, 0.1135, 0.0534], ["S", 0.8895, 0.7801, 0.9864], ["S", 0.8892, 0.7805, 0.1198], ["W", 0.3891, 0.4471, 0.0525], ["S", 0.0564, 0.1133, 0.9863], ["S", 0.0556, 0.1135, 0.1196], ["W", 0.5556, 0.7807, 0.0531], ["S", 0.2224, 0.4474, 0.9862], ["S", 0.2222, 0.4468, 0.1193], ["W", 0.5558, 0.2809, 0.0529], ["S", 0.2225, 0.9468, 0.9868], ["S", 0.222, 0.9463, 0.1199], ["W", 0.7232, 0.6137, 0.0531], ["S", 0.388, 0.2791, 0.9865], ["S", 0.3893, 0.2817, 0.1192], ["W", 0.8893, 0.9467, 0.0528], ["S", 0.5563, 0.6145, 0.9866], ["S", 0.5565, 0.6142, 0.1192], ["W", 0.7228, 0.1143, 0.053], ["S", 0.3891, 0.7807, 0.9866], ["S", 0.389, 0.7802, 0.12], ["W", 0.8898, 0.4471, 0.0536], ["S", 0.5555, 0.1138, 0.9865], ["S", 0.5561, 0.1143, 0.1196], ["W", 0.0556, 0.7799, 0.0533], ["S", 0.7242, 0.447, 0.9872], ["S", 0.7225, 0.4471, 0.12], ["W", 0.056, 0.2802, 0.0528], ["S", 0.7224, 0.9472, 0.9865], ["S", 0.7225, 0.9476, 0.1193], ["O", 0.3039, 0.2999, 0.6492], ["O", 0.9374, 0.4768, 0.6384], ["O", 0.9791, 0.3363, 0.4104], ["Sc", 0.8116, 0.7104, 0.6155], ["O", 0.3002, 0.8371, 0.6946], ["Sc", 0.4552, 0.812, 0.7402], ["O", 0.8032, 0.6204, 0.7734], ["Hf", 0.7551, 0.766, 0.2887], ["Sc", 0.5854, 0.9549, 0.442], ["O", 0.6716, 0.3366, 0.7786], ["O", 0.5237, 0.8785, 0.5861], ["Sc", 0.5263, 0.4132, 0.6174], ["O", 0.5993, 0.6031, 0.3348], ["O", 0.6111, 0.9761, 0.6988], ["O", 0.8185, 0.6475, 0.2592], ["Sc", 0.7187, 0.9575, 0.5551], ["Sc", 0.7864, 0.9629, 0.7389], ["Hf", 0.1106, 0.1331, 0.6566], ["Sc", 0.8143, 0.295, 0.3558], ["Hf", 0.3163, 0.4436, 0.71], ["O", 0.1567, 0.3288, 0.4869], ["O", 0.4071, 0.4532, 0.441], ["Sc", 0.5057, 0.3326, 0.815], ["Sc", 0.5179, 0.5789, 0.5074], ["O", 0.2696, 0.5976, 0.3739], ["Sc", 0.424, 0.6022, 0.3044], ["O", 0.5945, 0.0886, 0.3812], ["O", 0.8125, 0.1258, 0.3137], ["Hf", 0.1433, 0.6108, 0.6852], ["O", 0.0609, 0.2676, 0.8421], ["O", 0.3383, 0.4078, 0.3408], ["O", 0.4643, 0.4583, 0.7686], ["O", 0.3008, 0.6108, 0.7354], ["O", 0.6811, 0.6139, 0.443], ["O", 0.3195, 0.1507, 0.8076], ["O", 0.8104, 0.4777, 0.5106], ["O", 0.3563, 0.1332, 0.2335], ["O", 0.9401, 0.3501, 0.5452], ["O", 0.7267, 0.11, 0.4923], ["O", 0.4249, 0.2336, 0.356], ["Hf", 0.202, 0.719, 0.4101], ["O", 0.9556, 0.9737, 0.7861], ["Sc", 0.2318, 0.3859, 0.5646], ["O", 0.0091, 0.6434, 0.3762], ["O", 0.6445, 0.585, 0.5698], ["O", 0.4591, 0.9627, 0.7974], ["O", 0.5498, 0.2381, 0.5928], ["Sc", 0.1643, 0.8664, 0.6274], ["O", 0.7179, 0.4188, 0.3882], ["O", 0.3465, 0.9666, 0.5798], ["O", 0.6415, 0.8661, 0.3812], ["O", 0.6229, 0.8082, 0.4907], ["O", 0.1178, 0.2507, 0.2571], ["O", 0.2154, 0.0512, 0.4699], ["O", 0.5796, 0.7814, 0.2693], ["Hf", 0.5234, 0.0445, 0.631], ["Sc", 0.9961, 0.5625, 0.5543], ["Hf", 0.6416, 0.6269, 0.7325], ["O", 0.1848, 0.6859, 0.6025], ["O", 0.1506, 0.0455, 0.306], ["Sc", 0.9722, 0.28, 0.7615], ["O", 0.6103, 0.7771, 0.7669], ["O", 0.142, 0.9835, 0.699], ["Sc", 0.3055, 0.0003, 0.7499], ["O", 0.2434, 0.914, 0.3721], ["O", 0.3957, 0.3566, 0.5472], ["Sc", 0.6455, 0.1485, 0.7546], ["O", 0.7945, 0.1182, 0.7903], ["Sc", 0.3551, 0.1473, 0.5367], ["Hf", 0.8324, 0.4755, 0.7206], ["Sc", 0.6139, 0.9688, 0.312], ["Sc", 0.4222, 0.0927, 0.4097], ["O", 0.8484, 0.8922, 0.581], ["Sc", 0.9701, 0.8108, 0.7502], ["Sc", 0.6958, 0.2691, 0.5282], ["O", 0.1288, 0.6498, 0.4864], ["O", 0.4757, 0.1206, 0.7027], ["Sc", 0.9597, 0.6038, 0.2906], ["Sc", 0.3004, 0.2535, 0.2849], ["O", 0.5148, 0.1941, 0.4809], ["Hf", 0.2616, 0.942, 0.2831], ["O", 0.014, 0.4865, 0.7528], ["Sc", 0.1002, 0.9909, 0.3953], ["O", 0.9011, 0.4083, 0.2916], ["O", 0.157, 0.2566, 0.7442], ["O", 0.4444, 0.9568, 0.2815], ["O", 0.0965, 0.1778, 0.3827], ["O", 0.9914, 0.7561, 0.5729], ["O", 0.0091, 0.6968, 0.6916], ["Sc", 0.8535, 0.5822, 0.4378], ["Hf", 0.2024, 0.3859, 0.4057], ["O", 0.9005, 0.0088, 0.4766], ["O", 0.9527, 0.8108, 0.4509], ["Hf", 0.5372, 0.438, 0.3854], ["Sc", 0.1286, 0.1362, 0.8121], ["Sc", 0.9482, 0.2213, 0.481], ["Sc", 0.9759, 0.0976, 0.3077], ["O", 0.1405, 0.8469, 0.8008], ["O", 0.3525, 0.5899, 0.5413], ["O", 0.7038, 0.5165, 0.6707], ["O", 0.3979, 0.4618, 0.2408], ["O", 0.874, 0.9488, 0.2419], ["O", 0.148, 0.4289, 0.6558], ["O", 0.1391, 0.7542, 0.2581], ["Sc", 0.3392, 0.7672, 0.542], ["Hf", 0.9211, 0.2804, 0.6284], ["O", 0.9314, 0.1324, 0.6882], ["Sc", 0.0147, 0.9359, 0.525], ["O", 0.8052, 0.2756, 0.7032], ["O", 0.5563, 0.4252, 0.8874], ["O", 0.4958, 0.5665, 0.6678], ["O", 0.3815, 0.8665, 0.4577], ["O", 0.8872, 0.8871, 0.3531], ["O", 0.041, 0.2014, 0.5886], ["O", 0.1588, 0.0405, 0.5895], ["O", 0.7255, 0.1386, 0.5993], ["Hf", 0.7729, 0.8262, 0.4309], ["O", 0.8109, 0.8046, 0.6942], ["H", 0.4491, 0.1574, 0.2207], ["H", 0.8388, 0.9768, 0.21], ["H", 0.1153, 0.3311, 0.2423], ["H", 0.4434, 0.492, 0.2045], ["H", 0.9967, 0.2441, 0.8735], ["H", 0.136, 0.7756, 0.8257], ["H", 0.6424, 0.5139, 0.8908], ["H", 0.4517, 0.9498, 0.8379]]}, "definitions": "The barrier for holes is the channel's valence edge less the insulator's, and that for electrons is the insulator's conduction edge less the channel's. By our own rule, the glass's valence edge passes over one filled level for every 20 anions, which in oxides usually puts it 0.2 to 0.7 eV under the highest, and with nitrogen can put it further. Its conduction edge passes over up to as many empty levels that are spread over fewer than ten atoms.", "run_times": ["r²SCAN and HSE06 on the channel in our DFT code, 2 runs (3 to 12 atoms): 22 to 28 s each on 16 vCPUs (AMD EPYC, Intel Xeon).", "melt, quench and vibrations of the glass with PET-MAD, 6 runs (106 atoms): 2,144 to 2,496 s each on 4 vCPUs (AMD EPYC).", "r²SCAN relaxation of the glass in our DFT code, 6 runs (106 atoms): 123 to 432 s each on 16 vCPUs (AMD EPYC).", "levels of the glass in our DFT code, once with HSE06 and twice with dielectric-dependent PBE0, 6 runs (106 atoms): 331 to 593 s each on 16 vCPUs (AMD EPYC).", "melt and quench of the film with PET-MAD, 16 runs (126 atoms): 1,085 to 2,797 s each on 4 vCPUs (AMD EPYC, Intel Xeon).", "relaxation of the sheet on the film with PET-MAD and D3, 16 runs (162 atoms): 327 to 798 s each on 4 vCPUs (AMD EPYC, Intel Xeon).", "r²SCAN+rVV10 relaxation of the stack in our DFT code, 16 runs (162 atoms): 75 to 151 s each on 16 vCPUs (AMD EPYC, Intel Xeon)."]}